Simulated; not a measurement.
{"formula": "CsLiHgS2", "space_group": "Cmme", "property": "point defect", "of": {"defect": "Cs vacancy"}, "method": {"name": "HSE06 supercell at one k-point, with the atoms held where r²SCAN+rVV10 left them after a search in PBEsol, and corrected for its size", "program": "VASP 6.6.1, with our DFT code for the band gap and the permittivities, and pydefect 0.10.1 for the correction", "known_error": "This sort of defect wasn't checked systematically, but donors' levels deeper than 0.1 eV were 0.3 eV from measured ones on average, and anion vacancies' 0.5 eV; it binds localised holes less deeply than our study in r²SCAN, by up to 2 eV in the widest gaps."}, "notes": ["Charges from +1 to −1 were calculated, in a supercell of 50 atoms whose images lie 9.9 Å apart. There, at one mean-value k-point, away from Γ, VASP relaxed five defect structures with PBEsol, and then, with r²SCAN+rVV10, the best at each charge that the defect held. A relaxation stops, often at its first step in the second functional, once it is predicted to gain under 4 meV more in the first or 8 meV in the second, and that gain is counted. One that runs out of steps may have up to 50 meV left. The size correction (after Kumagai and Oba) uses a static permittivity of 7.2 to 9.1 by axis.", "The remaining notes are on the crystal's structure and ground state.", "The gap in r²SCAN+rVV10 is typically 20 to 30% too narrow, by our tests.", "With spin–orbit coupling a gap in r²SCAN+rVV10 is usually too narrow, so it needn't be nearer the real one than the gap without."], "caution": "Some of these results are doubtful; see the notes after them.", "values": {"host_band_gap_eV": 3.49, "stable_charges": [0, -1], "further_charges_may_be_stable": true, "transition_levels": [{"charges": "0/-1", "above_valence_band_eV": null, "below_conduction_band_eV": null}]}, "structure": {"cell": {"a": 6.146, "b": 14.265, "c": 6.137}, "sites": [["Cs", "4g", 0, 0.25, 0.26], ["Li", "4a", 0.25, 0, 0], ["Hg", "4d", 0, 0, 0.5], ["S", "8m", 0, 0.1057, 0.7886]], "relaxed_in": "r²SCAN+rVV10", "starting_structure": "a guess, made by putting other elements into another crystal's structure, and relaxing or resizing it with learned potentials"}, "ground_state": {"method": "r²SCAN+rVV10", "program": "our DFT code", "energy_above_hull_meV_per_atom": 0, "magnetic_order": "none"}, "notes_on_the_results": {"notes": ["VASP then ran HSE06 on two of the defect's structures and on the perfect cell, with the atoms held. Those are the states that were stable in r²SCAN or might become so, and the hybrid hasn't tested any other charge. The valence-band top is the perfect cell's highest level, moved by r²SCAN's step from its k-point to the true top, and the gap of 3.5 eV is HSE06's by our DFT code. These values leave out spin–orbit coupling, which narrows the ground state's gap by 0.20 eV.", "As the Fermi level rises through the gap, the defect's charge goes from 0 to −1. (0/−1) isn't settled: at a charge of 0, the study in r²SCAN, with self-interaction taken out, traps its hole, and the hybrid binds it less than that study does, and by under 0.6 eV if at all, on a structure from that study. It isn't known whether the defect can turn positive.", "Counting from the valence-band top, the study from r²SCAN+rVV10's energies, in the same gap, has (0/−1) at 0.75 eV. That study's energy at a charge of 0 isn't plain r²SCAN's, whose self-interaction tends to spread a carrier. The trapped hole's energy is taken from its orbital, as calculated in the same structure without that carrier.", "At a charge of −1, its 8 nearest S (at first 3.55 to 3.84 Å away) move about 0.05 Å outwards, its 2 nearest Hg (at first 3.86 Å away) move about 0.1 Å inwards, its 4 nearest Li (at first 4.20 Å away) move about 0.05 Å inwards, and its 2 nearest Cs (at first 4.26 Å away) move about 0.3 Å inwards.", "With self-interaction taken out, the study in r²SCAN traps a hole 0.75 eV from the valence-band top, at a charge of 0. Methods can differ by half an eV or more on such a carrier, even on one structure.", "These further numbers aren't settled. A state at a charge of 0 isn't counted, since a carrier is bound less than in r²SCAN with its self-interaction taken out. If it is counted, then by HSE06's own states, at 0 and −1, (0/−1) lies 0.40 eV above the valence-band top.", "No starting structure put a second hole into the first one's distortion, so a state with two may lie lower than any here, which would deepen its level or add one.", "The study in r²SCAN has these doubts, which the hybrid hasn't tested. With the Fermi level at the conduction-band bottom, Hg on Cs's site and a distant vacancy of Hg together cost 2.6 eV less, so there this vacancy may turn into such a pair.", "HSE06 often makes so wide a gap too narrow, by a few tenths of an eV or, in the widest, by over 2 eV, so levels may lie further from one edge or both than is given, and one just inside the true gap may be missed.", "The remaining notes are on the crystal's structure and ground state.", "Learned potentials relaxed some other structures of this formula and put them higher, and DFT didn't calculate them, so one may still be lower."]}, "run_times": {"this_property": ["Our DFT code, r²SCAN single point, 2 runs (10 atoms): 8 s (36 k-points) and 15 s (144 k-points) on 4 vCPUs (Intel Xeon).", "Our DFT code, r²SCAN single point with band energies, 4 runs (10 atoms): from 5 s (90 k-points, bands at 4 k-points) to 22 s (36 k-points, bands at 64 k-points) on 4 vCPUs, summing to 54 s.", "Our DFT code, HSE06 single point with band energies (10 atoms, 36 k-points, bands at 4 k-points): 46 s on 16 vCPUs (AMD EPYC).", "Our DFT code, r²SCAN DFPT Γ-point phonons, permittivity and Born charges with their ground state (10 atoms, 36 k-points, further k-points of its own for the field's response): 15 s on 16 vCPUs (AMD EPYC).", "pydefect, finite-size charge corrections, 11 runs: 1 to 3 s each on 4 vCPUs (AMD EPYC), summing to 22 s.", "Its runs, timed or not, include those on the perfect crystal, and the semilocal search for the defect's structures."]}}